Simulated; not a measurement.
{"formula": "GaAlCrF6", "space_group": "C2", "property": "orbital make-up of the electronic states", "method": {"name": "r²SCAN+U (U = 1 eV on Cr), with Löwdin's projections of the states", "program": "our DFT code", "known_error": "In our tests on eleven compounds of Cr to Ni, VASP's U, which acts on other orbitals than our DFT code's, gave the d states 1 to 9 points more of the valence edge, in one made the lowest empty state another band's, and moved the d states' centre up by up to 0.4 eV and the anion's p down by up to 0.6 in the five where those were compared, while another choice of orbitals often changes a share by 10 to 60% of itself."}, "notes": ["Our DFT code projects the states on free atoms' orbitals, made orthogonal by Löwdin's method, and our own script averages over energy, so counts and shares are approximate.", "A shell's centre is the mean energy of the middle 80% of its filled states, over all its element's atoms, and its marks are the means around their 10% and 90% points. Its count includes its share of the bonds, so a formally empty shell has one too.", "What a shell has below the lowest energy that is counted, as in the 2s bands of N, O and F, is left out, so its count can be short.", "Energies are from the valence-band top, and states are counted down to −12 eV, or −17 for Ga 4s. A shell may have gaps between its marks, so its centre is a mean and needn't be a level. Weight in a distant band can pull a mark far out, and the centre too.", "The U lowers the filled states of the shell that it acts on and raises the empty ones, so these figures depend on its size.", "The shares of the highest filled and the lowest empty state are means over any states that are degenerate with them. Those within 0.3 eV can differ, since a flatter band nearby can outweigh that state.", "The rest of the states lies in shells that aren't named, such as most elements' outer s, or in no orbital, as between the atoms. Most metals' empty p shells aren't projected on, so their neighbours' counts and shares take in part of that weight.", "The remaining notes are on the crystal's structure and ground state.", "In our tests on five chlorides and bromides, the gap in r²SCAN with a U was up to 1.5 eV too narrow. We have tested no fluoride, whose gap may be several eV too narrow.", "r²SCAN+U can choose the wrong magnetic order, or give one to a crystal that really has none."], "caution": "The crystal's structure or ground state is in some doubt; see the notes after the results.", "values": {"filled_shells": {"Ga 4s": {"electrons_per_atom": 1.9, "centre_eV": -2.99, "lower_mark_eV": -7.2, "upper_mark_eV": -2.0}, "Ga 4p": {"electrons_per_atom": 0.4, "centre_eV": -6.0, "lower_mark_eV": -7.7, "upper_mark_eV": -2.9}, "Al 3p": {"electrons_per_atom": 0.5, "centre_eV": -7.13, "lower_mark_eV": -7.7, "upper_mark_eV": -4.0}, "Cr 3d": {"electrons_per_atom": 4.3, "centre_eV": -1.53, "lower_mark_eV": -6.3, "upper_mark_eV": -0.1}, "F 2p": {"electrons_per_atom": 5.7, "centre_eV": -6.04, "lower_mark_eV": -7.7, "upper_mark_eV": -4.8}}, "shares_within_0.3_eV_of_the_valence_band_top_percent": {"Cr 3d": 81, "F 2p": 12, "Ga 4s": 1, "Ga 4p": 1, "the rest": 5}, "shares_within_0.3_eV_of_the_conduction_band_bottom_percent": {"Cr 3d": 79, "F 2p": 12, "Ga 4p": 2, "Al 3p": 1, "the rest": 6}, "shares_of_the_highest_filled_state_percent": {"Cr 3d": 81, "F 2p": 13, "Ga 4s": 1, "the rest": 5}, "shares_of_the_lowest_empty_state_percent": {"Cr 3d": 78, "F 2p": 11, "Ga 4p": 3, "Al 3p": 1, "Ga 4s": 1, "the rest": 6}, "other_spins_edge_below_the_valence_band_top_eV": 1.86, "other_spins_edge_above_the_conduction_band_bottom_eV": 0.71, "top_and_bottom_have_opposite_spins": false}, "structure": {"cell": {"a": 5.582, "b": 8.828, "c": 5.471, "beta": 90.83}, "sites": [["Ga", "2a", 0, 0, 0], ["Al", "2b", 0, 0.3118, 0.5], ["Cr", "2b", 0, 0.6501, 0.5], ["F", "4c", 0.1147, 0.4693, 0.6887], ["F", "4c", 0.1252, 0.176, 0.7085], ["F", "4c", 0.215, 0.8043, 0.6592]], "relaxed_in": "r²SCAN+U (U = 1 eV on Cr)", "starting_structure": "a calculated one from the Alexandria database"}, "ground_state": {"method": "r²SCAN+U", "program": "our DFT code", "energy_above_hull_meV_per_atom": 162, "magnetic_order": "ferromagnetic", "kind_of_order_is_decided_in_this_method": false}, "notes_on_the_results": {"notes": ["The remaining notes are on the crystal's structure and ground state.", "The magnetic order is undecided, since the lowest states are too close to rank with confidence.", "The gap depends on the order: in r²SCAN+U and on the same k-points, another state, with opposed spins and no net moment, has a gap that is 0.07 eV wider.", "The electrons with a U may settle in several states, and this is the lowest that a search found in this cell."]}, "run_times": {"this_property": ["Our DFT code, r²SCAN+U single point with density of states (9 atoms, 180 k-points, 1,440-point k-mesh for the density of states, spin-polarised): 47 s on 16 vCPUs (AMD EPYC)."]}}